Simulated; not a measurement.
{"formula": "Lu3Ga5O12", "space_group": "Ia-3d", "property": "point defect", "of": {"defect": "O vacancy"}, "method": {"name": "DD-RSH-CAM supercell at one k-point, with the atoms held where r²SCAN left them after a search in PBEsol, and corrected for its size", "program": "VASP 6.6.1, with our DFT code for the band gap and the permittivities, and pydefect 0.10.1 for the correction", "known_error": "Seven anion vacancies' levels were 0.2 eV from measured ones on average."}, "notes": ["Charges from +2 to 0 were calculated, in a supercell of 80 atoms whose images lie 10.5 Å apart. There, at one mean-value k-point, away from Γ, VASP relaxed seven defect structures with PBEsol, and then, with r²SCAN, the best at each charge that the defect held. A relaxation stops, often at its first step in the second functional, once it is predicted to gain under 4 meV more in the first or 8 meV in the second, and that gain is counted. One that runs out of steps may have up to 50 meV left. The size correction (after Kumagai and Oba) uses a static permittivity of 13.2.", "The remaining notes are on the crystal's structure and ground state.", "The gap in r²SCAN is typically 20 to 30% too narrow, by our tests."], "caution": "Some of these results are doubtful; see the notes after them.", "structure": {"cell": {"a": 12.172}, "sites": [["Lu", "24c", 0.125, 0, 0.25], ["Ga", "16a", 0, 0, 0], ["Ga", "24d", 0.375, 0, 0.25], ["O", "96h", 0.0266, 0.0569, 0.6505]], "relaxed_in": "r²SCAN", "starting_structure": "a calculated one from the Materials Project"}, "values": {"host_band_gap_eV": 6.65, "stable_charges": [2, 1, 0], "further_charges_may_be_stable": true, "transition_levels": [{"charges": "+2/+1", "above_valence_band_eV": 3.89, "below_conduction_band_eV": 2.77}, {"charges": "+1/0", "above_valence_band_eV": 4.09, "below_conduction_band_eV": 2.57}]}, "ground_state": {"method": "r²SCAN", "program": "our DFT code", "energy_above_hull_meV_per_atom": 0, "magnetic_order": "none"}, "notes_on_the_results": {"notes": ["VASP then ran DD-RSH-CAM on three of the defect's structures and on the perfect cell, with the atoms held. Those are the states that were stable in r²SCAN or might become so, and the hybrid hasn't tested any other charge. The valence-band top is the perfect cell's highest level, moved by r²SCAN's step from its k-point to the true top, and the gap of 6.7 eV is DD-RSH-CAM's by our DFT code. DD-RSH-CAM's share of exact exchange falls from 100% at short range to 26% at long range, which is the inverse of the crystal's electronic permittivity, and is half way between at 0.3 Å.", "As the Fermi level rises through the gap, the defect's charge goes from +2 to +1, then 0. (+2/+1) lies 3.89 eV above the valence-band top and 2.77 eV below the conduction-band bottom. (+1/0) lies 4.09 eV above the valence-band top and 2.57 eV below the conduction-band bottom. No negative state was found to be stable in the gap.", "Counting from the valence-band top, the study from r²SCAN's energies, in HSE06's gap of 5.2 eV, has (+2/+1) at 2.70 eV; (+1/0) at 2.90 eV. That puts (+2/+1) 2.51 eV and (+1/0) 2.30 eV below HSE06's conduction-band bottom.", "At a charge of +2, its 2 nearest Ga (at first 1.84 to 1.99 Å away) move about 0.35 Å outwards. At a charge of +1, with one unpaired electron and 40% of the atoms' spin on one Ga, its 2 nearest Ga (at first 1.84 to 1.99 Å away) move by up to 0.2 Å outwards and 0.1 Å inwards. At a charge of 0, its 2 nearest Ga (at first 1.84 to 1.99 Å away) move by 0.1 to 0.3 Å inwards.", "No run was made at a negative charge, since the search stops where PBEsol shows no level of the defect's own for more electrons, so such a state isn't ruled out.", "The charge +1 is stable by only 0.10 eV, which is within this method's error, so it may not be stable at all. In our tests on nine oxides of Zn, Cd or main-group metals, DD-RSH-CAM's gap was always wider than the measured one, by 0.7 eV on average. So this gap may be too wide, and levels may lie nearer one edge or both than is given."]}, "run_times": {"this_property": ["Our DFT code, r²SCAN DFPT permittivity and Born charges with their ground state (80 atoms, 3×3×3 k-mesh, further k-points of its own for the field's response): 3.5 min on 16 vCPUs (Intel Xeon).", "Our DFT code, RPA@r²SCAN dielectric matrix at one q-point with its ground state (80 atoms, 1 k-point, 3,761 empty bands, 100 eV screening cutoff): 7.8 min on 16 vCPUs (AMD EPYC).", "Our DFT code, DD-RSH-CAM single point (80 atoms, 2×2×2 k-mesh): 3.5 min on 32 vCPUs (AMD EPYC).", "Our DFT code, r²SCAN single point (80 atoms, 3×3×3 k-mesh): 17 s on 16 vCPUs (AMD EPYC).", "Our DFT code, HSE06 single point (80 atoms, 2×2×2 k-mesh): 3.9 min on 32 vCPUs (AMD EPYC).", "Our DFT code, r²SCAN single point with band energies (80 atoms, 3×3×3 k-mesh, bands at 4 k-points): 20 s on 16 vCPUs (AMD EPYC).", "Our DFT code, r²SCAN DFPT Γ-point phonons, permittivity and Born charges with their ground state (80 atoms, 3×3×3 k-mesh, further k-points of its own for the field's response): 8.7 min on 16 vCPUs (AMD EPYC).", "pydefect, finite-size charge corrections, 8 runs: 2 to 3 s each on 4 vCPUs, summing to 18 s.", "Its runs, timed or not, include those on the perfect crystal, and the semilocal search for the defect's structures."]}}